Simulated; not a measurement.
{"layers_of": "(CH3)3CN", "formula": "C4H9N", "series": "Only the coverage changes.", "face": "Mo(321)", "about": "Part of a network of reactions for the thermal atomic layer deposition of Mo on itself. The slab was cut from the crystal at rev-vdW-DF2's lattice (a = 3.149 Å), and is 8.2 Å thick, with its lowest 45% of atoms held. It has narrow (110) terraces, between close-packed steps. In rev-vdW-DF2's tests of this slab with Cl, CO and an adatom, a finer k-mesh than the energies' moved an energy of adsorption by up to 0.02 eV (0.9%), a wider cell (where the site was the same) by 0.010 eV (0.5%), and more held layers by 0.007 eV (0.4%), where the percentages are of those energies' mean size.", "method": "Plane-wave PAW DFT in our DFT code. rev-vdW-DF2 made the structures and vibrations, from starts that learned potentials proposed, and r²SCAN+rVV10, optB88-vdW and RPBE are single points on those structures. optB88-vdW is close kin to rev-vdW-DF2, so their agreement shows little. RPBE has no dispersion, so it binds large fragments too weakly, to the slab and to each other. A star marks what is adsorbed. Energies are electronic, with no zero-point energy unless they say so. PET-MAD ran with D3 dispersion. The slab is Mo99, with its lowest 45 atoms held, in a cell of 1.67 nm² by 27.5 Å, with a dipole correction. Its k-mesh is 2×2 shifted for structures and 2×2 shifted for energies, which are extrapolated from a Gaussian smearing of 0.2 eV. Each energy had a search for lower electronic states. rev-vdW-DF2's also tested for a magnet, and the other methods have spin only where it found one. Each layer is the lowest that was found with every copy whole and touching the slab, and with no atom of the slab over about 1.8 Å from its site. It has to repeat with the cell, so an order that doesn't fit is missed. Copies may not come within bonding distance, of about 1.25 single bonds, except by metal, Si or B atoms, or as bare P. Nothing here tests a layer against breaking up, or against a compound of the film. The cell holds only a few copies, and some counts can't pack evenly in it. So where the binding jumps, and by how much, depends on the cell as well as on the ligand. ", "known_errors": ["Against 9 binding energies of H, O and small molecules on Ru, Rh and Ir, derived from measurements, the mean absolute error was 0.33 eV (29% of the mean size) in rev-vdW-DF2, 0.49 (43%) in r²SCAN+rVV10, 0.33 (29%) in optB88-vdW and 0.29 (25%) in RPBE. In rev-vdW-DF2, all of them were too strong. RPBE's error is mostly that of NH₃ and two alkanes, which it binds too weakly or not at all. In rev-vdW-DF2, 7 differences between them of over 0.2 eV (0.61 on average) were 25% off, and 100% had the right sign. So rev-vdW-DF2 missed our pass mark (0.2 eV and 25%, with differences under 50% off and 85% right in sign). Trends between faces are barely tested. No measured case had a halogen, a precursor or a large ligand, or was on Mo or a compound.", "Against the 7 densest layers seen in vacuum on Ru and Rh, the mean absolute error was 0.10 of a layer (17% of the mean size) in rev-vdW-DF2, 0.14 (23%) in r²SCAN+rVV10, 0.10 (17%) in optB88-vdW and 0.08 (14%) in RPBE. Ours end where one more molecule binds by under 30 kT, partly at assumed temperatures, and Cl's and Br's were 56% and 31% too dense in rev-vdW-DF2, though slow sticking may limit the measured ones. Against 2 measured falls of binding with coverage on Ru, the mean absolute error was 0.18 eV (41% of the mean size) in rev-vdW-DF2, 0.15 (34%) in r²SCAN+rVV10, 0.18 (40%) in optB88-vdW and 0.07 (16%) in RPBE. So rev-vdW-DF2 met our pass mark (20% in the layers, and 0.2 eV and 50% in the falls). No measured case was of a large ligand, or on Mo or a compound.", "For 42 random fragments and faces, a search twice as long from another seed differed by 0.010 eV a copy on average over 216 counts (4% of their mean change with coverage), and 0.24 at worst, where no atom of the slab had moved by over 0.8 Å. Where one had, it was 0.037 eV a copy on average over 69 counts (11% of their mean change with coverage), and 0.23 at worst.", "In 54 random cases with no spin in the narrower cells, VASP's r²SCAN+rVV10 gave the changes in a copy's mean energy with coverage within 0.011 eV of this program's on average (2.4% of their mean size), and 0.05 eV at worst."], "search": "At each count the learned potential PET-MAD began 48 to 112 relaxations, of ordered and random arrangements and of changes to the lowest. Another learned potential also ranked the lowest, with short anneals. DFT relaxed up to 5 of each count, and a lower one may exist.", "reaction": "4 CH4(g) + NH3(g) → (CH3)3CN* + 5 H2(g)", "how_to_read": "A further copy's energy is the mean for those added since the row before. Structures have z from the clean slab's highest atom, and leave out H. Distances between copies leave out H.", "clean_face_in_rev-vdW-DF2": {"sides_Å": [[13.63, 0.0], [-6.0, 12.24]], "repeats_of_its_smallest_cell": 9, "work_function_eV": 4.46, "highest_atoms_Å": "Mo -0.88 3.43 -2.32; Mo 1.48 4.79 -2.32; Mo -2.70 10.23 -2.32; Mo 3.84 6.15 -2.32; Mo -0.34 11.59 -2.32; Mo 6.21 7.51 -2.32; Mo 8.02 0.71 -2.32; Mo 8.57 8.87 -2.32; Mo 10.39 2.07 -2.32; Mo 10.74 5.07 -1.45; Mo -0.53 6.43 -1.45; Mo -4.72 11.87 -1.45; Mo 1.83 7.79 -1.45; Mo 3.65 0.98 -1.45; Mo 4.19 9.15 -1.45; Mo 6.01 2.35 -1.45; Mo 6.55 10.51 -1.45; Mo 8.37 3.70 -1.45; Mo 12.88 1.24 -0.74; Mo 1.61 2.60 -0.74; Mo -2.57 8.04 -0.74; Mo 3.98 3.96 -0.74; Mo -0.21 9.40 -0.74; Mo 6.34 5.32 -0.74; Mo 2.16 10.76 -0.74; Mo 8.70 6.68 -0.74; Mo 4.52 12.12 -0.74; Mo -0.36 4.25 0.00; Mo 2.00 5.61 0.00; Mo -2.18 11.05 0.00; Mo 4.36 6.97 0.00; Mo 6.18 0.16 0.00; Mo 6.73 8.33 0.00; Mo 8.55 1.52 0.00; Mo -4.54 9.69 0.00; Mo 10.91 2.89 0.00"}, "layers": [{"copies": 1, "per_nm²": 0.6, "each_further_copy_eV": {"rev-vdW-DF2": 0.83, "r²SCAN+rVV10": 1.02, "optB88-vdW": 0.75, "RPBE": 2.58, "range": "1.83 eV, 141% of their mean size (0.27 eV without RPBE)", "signs": "agree"}, "in_rev-vdW-DF2": {"copies_by_their_bonds": {"N to 3 Mo": 1}, "bonds_to_the_slab_Å": {"N–Mo": "2.06 to 2.19"}, "mean_bader_charge_e": -0.93, "work_function_eV": 4.17, "largest_move_of_a_slab_atom_Å": 0.15, "structure_Å": "C -1.16 9.15 2.80; C -2.64 8.97 2.48; C -3.49 9.90 3.37; C -3.05 7.51 2.71; N -2.90 9.35 1.06"}}, {"copies": 2, "per_nm²": 1.2, "each_further_copy_eV": {"rev-vdW-DF2": 0.8, "r²SCAN+rVV10": 0.97, "optB88-vdW": 0.71, "RPBE": 2.65, "range": "1.94 eV, 151% of their mean size (0.26 eV without RPBE)", "signs": "agree"}, "mean_of_all_copies_eV": {"rev-vdW-DF2": 0.81, "r²SCAN+rVV10": 0.99, "optB88-vdW": 0.73, "RPBE": 2.61}, "in_rev-vdW-DF2": {"copies_by_their_bonds": {"N to 3 Mo": 2}, "bonds_to_the_slab_Å": {"N–Mo": "2.07 to 2.18"}, "to_the_nearest_other_copy_Å": "3.99", "mean_bader_charge_e": -0.94, "work_function_eV": 3.92, "largest_move_of_a_slab_atom_Å": 0.17, "structure_Å": "C 2.59 4.20 3.05; C 3.84 4.89 2.49; C 5.04 3.94 2.61; C 4.10 6.18 3.28; N 3.62 5.25 1.06; C 10.29 7.74 2.70; C 8.77 7.65 2.47; C 8.04 8.65 3.38; C 8.30 6.22 2.78; N 8.44 8.00 1.06"}}, {"copies": 3, "per_nm²": 1.8, "each_further_copy_eV": {"rev-vdW-DF2": 0.85, "r²SCAN+rVV10": 1.03, "optB88-vdW": 0.75, "RPBE": 2.75, "range": "2.00 eV, 149% of their mean size (0.28 eV without RPBE)", "signs": "agree"}, "mean_of_all_copies_eV": {"rev-vdW-DF2": 0.83, "r²SCAN+rVV10": 1.0, "optB88-vdW": 0.73, "RPBE": 2.66}, "in_rev-vdW-DF2": {"copies_by_their_bonds": {"N to 3 Mo": 3}, "bonds_to_the_slab_Å": {"N–Mo": "2.06 to 2.19"}, "to_the_nearest_other_copy_Å": "3.72 to 3.91", "mean_bader_charge_e": -0.95, "work_function_eV": 3.72, "largest_move_of_a_slab_atom_Å": 0.16, "structure_Å": "C 12.06 0.50 2.59; C 10.57 0.83 2.47; C 10.22 2.06 3.33; C 9.75 -0.38 2.94; N 10.24 1.16 1.06; C 0.91 9.48 2.64; C -0.39 10.28 2.49; C -0.34 11.56 3.34; C -1.57 9.41 2.96; N -0.58 10.67 1.07; C 2.78 4.47 3.02; C 1.61 3.62 2.51; C 0.35 3.95 3.32; C 1.98 2.14 2.66; N 1.33 3.94 1.08"}}, {"copies": 4, "per_nm²": 2.4, "each_further_copy_eV": {"rev-vdW-DF2": 0.85, "r²SCAN+rVV10": 1.05, "optB88-vdW": 0.73, "RPBE": 2.81, "range": "2.08 eV, 153% of their mean size (0.32 eV without RPBE)", "signs": "agree"}, "mean_of_all_copies_eV": {"rev-vdW-DF2": 0.83, "r²SCAN+rVV10": 1.02, "optB88-vdW": 0.73, "RPBE": 2.7}, "in_rev-vdW-DF2": {"copies_by_their_bonds": {"N to 3 Mo": 4}, "bonds_to_the_slab_Å": {"N–Mo": "2.07 to 2.18"}, "to_the_nearest_other_copy_Å": "3.53 to 3.86", "mean_bader_charge_e": -0.96, "work_function_eV": 3.55, "largest_move_of_a_slab_atom_Å": 0.17, "structure_Å": "C 12.14 0.57 2.54; C 10.64 0.89 2.47; C 10.32 2.15 3.30; C 9.86 -0.30 3.02; N 10.26 1.17 1.06; C 9.78 6.78 2.67; C 8.47 7.56 2.49; C 8.48 8.84 3.34; C 7.30 6.68 2.93; N 8.31 7.96 1.07; C 1.22 9.65 2.52; C -0.15 10.34 2.47; C -0.15 11.64 3.29; C -1.20 9.38 3.05; N -0.50 10.68 1.06; C 2.80 4.50 3.01; C 1.64 3.63 2.51; C 0.38 3.96 3.32; C 2.02 2.16 2.67; N 1.35 3.94 1.08"}}, {"copies": 5, "per_nm²": 3.0, "each_further_copy_eV": {"rev-vdW-DF2": 1.3, "r²SCAN+rVV10": 1.56, "optB88-vdW": 1.14, "RPBE": 3.8, "range": "2.66 eV, 136% of their mean size (0.42 eV without RPBE)", "signs": "agree"}, "mean_of_all_copies_eV": {"rev-vdW-DF2": 0.93, "r²SCAN+rVV10": 1.13, "optB88-vdW": 0.81, "RPBE": 2.92}, "in_rev-vdW-DF2": {"copies_by_their_bonds": {"N to 3 Mo": 4, "N to 2 Mo": 1}, "bonds_to_the_slab_Å": {"N–Mo": "2.00 to 2.19"}, "to_the_nearest_other_copy_Å": "3.47 to 3.60", "mean_bader_charge_e": -0.94, "work_function_eV": 3.45, "largest_move_of_a_slab_atom_Å": 0.18, "structure_Å": "C 7.97 5.59 2.32; C 6.53 6.11 2.42; C 6.46 7.26 3.42; C 5.63 4.97 2.90; N 6.08 6.57 1.07; C 7.64 11.33 2.29; C 6.20 11.54 1.83; C 5.58 12.75 2.55; C 5.36 10.33 2.21; N 6.14 11.78 0.36; C -0.79 8.71 2.47; C -2.30 8.99 2.47; C -3.04 7.76 2.99; C -2.61 10.19 3.37; N -2.76 9.32 1.08; C 2.79 2.87 2.66; C 1.53 3.71 2.52; C 1.69 5.09 3.19; C 0.36 2.98 3.18; N 1.24 3.93 1.07; C 7.78 -0.48 3.53; C 7.28 0.89 3.03; C 5.83 1.11 3.48; C 8.16 2.01 3.62; N 7.33 0.92 1.56"}}, {"copies": 6, "per_nm²": 3.6, "each_further_copy_eV": {"rev-vdW-DF2": 1.47, "r²SCAN+rVV10": 1.62, "optB88-vdW": 1.29, "RPBE": 4.06, "range": "2.77 eV, 131% of their mean size (0.33 eV without RPBE)", "signs": "agree"}, "mean_of_all_copies_eV": {"rev-vdW-DF2": 1.02, "r²SCAN+rVV10": 1.21, "optB88-vdW": 0.89, "RPBE": 3.11}, "in_rev-vdW-DF2": {"copies_by_their_bonds": {"N to 2 Mo": 3, "N to 3 Mo": 3}, "bonds_to_the_slab_Å": {"N–Mo": "1.98 to 2.21"}, "to_the_nearest_other_copy_Å": "3.24 to 3.50", "mean_bader_charge_e": -0.91, "work_function_eV": 3.39, "largest_move_of_a_slab_atom_Å": 0.21, "structure_Å": "C -3.53 3.93 3.09; C -2.08 4.35 2.87; C -1.95 5.87 2.91; C -1.23 3.72 3.99; N -1.65 3.89 1.54; C 6.75 4.07 1.84; C 6.38 2.60 1.97; C 7.23 1.96 3.09; C 4.91 2.45 2.34; N 6.66 1.89 0.69; C 2.96 7.80 3.54; C 3.17 6.36 3.07; C 2.02 5.49 3.61; C 4.49 5.85 3.64; N 3.18 6.33 1.60; C 2.34 -0.08 2.07; C 1.09 0.75 1.77; C 1.32 2.11 2.43; C -0.16 0.11 2.38; N 0.91 0.92 0.31; C 9.13 9.22 3.75; C 7.95 8.56 3.02; C 6.63 9.01 3.67; C 8.09 7.04 3.13; N 7.93 8.90 1.59; C 1.40 10.50 2.62; C -0.09 10.18 2.47; C -0.89 10.90 3.56; C -0.36 8.68 2.60; N -0.53 10.62 1.12"}}, {"copies": 7, "per_nm²": 4.2, "each_further_copy_eV": {"rev-vdW-DF2": 2.68, "r²SCAN+rVV10": 2.91, "optB88-vdW": 2.51, "RPBE": 5.82, "range": "3.31 eV, 95% of their mean size (0.40 eV without RPBE)", "signs": "agree"}, "mean_of_all_copies_eV": {"rev-vdW-DF2": 1.25, "r²SCAN+rVV10": 1.45, "optB88-vdW": 1.12, "RPBE": 3.49}, "in_rev-vdW-DF2": {"copies_by_their_bonds": {"N to 3 Mo": 4, "N to 2 Mo": 3}, "bonds_to_the_slab_Å": {"N–Mo": "1.98 to 2.20"}, "to_the_nearest_other_copy_Å": "3.05 to 3.36", "mean_bader_charge_e": -0.92, "work_function_eV": 3.28, "largest_move_of_a_slab_atom_Å": 0.31, "structure_Å": "C 6.27 0.02 3.77; C 7.37 0.88 3.14; C 7.19 2.33 3.63; C 8.71 0.35 3.67; N 7.34 0.84 1.66; C 8.07 5.88 2.19; C 6.64 6.38 2.40; C 6.67 7.63 3.28; C 5.87 5.30 3.15; N 6.06 6.67 1.05; C 11.32 5.83 2.87; C 11.55 4.32 2.92; C 12.67 4.04 3.94; C 10.29 3.60 3.41; N 11.89 3.88 1.56; C -1.57 9.45 3.16; C -2.98 10.03 3.04; C -3.11 11.31 3.88; C -3.93 8.97 3.61; N -3.19 10.30 1.60; C 1.73 9.47 1.78; C 1.98 7.98 1.96; C 0.75 7.32 2.53; C 3.16 7.82 2.93; N 2.30 7.32 0.66; C 5.12 10.60 2.17; C 6.20 11.60 1.77; C 7.55 11.07 2.20; C 5.98 12.92 2.49; N 6.15 11.81 0.30; C 4.04 2.19 2.30; C 2.75 2.99 2.16; C 2.72 4.13 3.17; C 1.57 2.07 2.42; N 2.67 3.54 0.78"}}, {"copies": 8, "per_nm²": 4.8, "each_further_copy_eV": {"rev-vdW-DF2": 5.15, "r²SCAN+rVV10": 5.42, "optB88-vdW": 5.08, "RPBE": 7.82, "range": "2.74 eV, 47% of their mean size (0.34 eV without RPBE)", "signs": "agree"}, "mean_of_all_copies_eV": {"rev-vdW-DF2": 1.74, "r²SCAN+rVV10": 1.95, "optB88-vdW": 1.62, "RPBE": 4.03}, "in_rev-vdW-DF2": {"copies_by_their_bonds": {"N to 2 Mo": 2, "N to 3 Mo": 2, "N to 1 Mo": 2, "C to 1 Mo; N to 4 Mo": 1, "C to 1 Mo; H to 1 Mo; N to 3 Mo": 1}, "bonds_to_the_slab_Å": {"C–Mo": "2.55 to 2.61", "H–Mo": "2.16", "N–Mo": "1.81 to 2.31"}, "to_the_nearest_other_copy_Å": "2.91 to 3.37", "mean_bader_charge_e": -0.9, "work_function_eV": 3.22, "largest_move_of_a_slab_atom_Å": 0.46, "structure_Å": "C 9.47 8.92 3.72; C 8.02 8.70 3.24; C 7.11 9.63 4.08; C 7.57 7.29 3.64; N 7.92 8.86 1.75; C 1.14 -0.55 2.16; C 1.06 0.87 1.70; C 2.29 1.66 2.02; C -0.09 1.50 2.48; N 0.86 0.92 0.25; C 4.96 11.15 2.28; C 3.93 10.18 1.73; C 2.56 10.46 2.32; C 4.24 8.75 2.16; N 3.85 10.35 0.26; C -1.10 5.17 2.29; C -1.90 6.27 1.59; C -1.29 7.58 2.04; C -3.36 6.18 2.00; N -1.82 6.13 0.11; C 4.86 2.98 2.42; C 6.06 3.55 1.69; C 7.29 2.70 1.95; C 6.37 4.92 2.25; N 5.76 3.64 0.25; C 1.72 4.50 4.21; C 2.30 5.79 3.58; C 1.50 7.01 4.09; C 3.74 5.91 4.11; N 2.24 5.72 2.12; C 9.56 3.90 4.14; C 10.30 2.63 3.63; C 9.44 1.37 3.92; C 11.54 2.51 4.54; N 10.59 2.72 2.20; C -0.63 10.12 3.58; C -0.83 11.60 3.23; C -2.05 12.06 4.05; C 0.34 12.41 3.80; N -0.98 11.72 1.74"}}, {"copies": 9, "per_nm²": 5.4, "each_further_copy_eV": {"rev-vdW-DF2": 6.17, "r²SCAN+rVV10": 6.51, "optB88-vdW": 6.08, "RPBE": 9.34, "range": "3.26 eV, 46% of their mean size (0.43 eV without RPBE)", "signs": "agree"}, "mean_of_all_copies_eV": {"rev-vdW-DF2": 2.23, "r²SCAN+rVV10": 2.45, "optB88-vdW": 2.12, "RPBE": 4.62}, "in_rev-vdW-DF2": {"copies_by_their_bonds": {"N to 1 Mo": 3, "N to 3 Mo": 3, "C to 1 Mo; H to 1 Mo; N to 3 Mo": 3}, "bonds_to_the_slab_Å": {"C–Mo": "2.61 to 2.62", "H–Mo": "2.05", "N–Mo": "1.85 to 2.14"}, "to_the_nearest_other_copy_Å": "2.94 to 2.96", "mean_bader_charge_e": -0.88, "work_function_eV": 3.23, "largest_move_of_a_slab_atom_Å": 0.58, "structure_Å": "C 11.70 4.41 4.55; C 10.77 3.34 3.90; C 9.37 3.70 4.45; C 11.17 2.04 4.65; N 10.80 3.22 2.40; C -1.40 12.58 4.56; C -2.32 11.51 3.90; C -3.72 11.87 4.45; C -1.92 10.21 4.65; N -2.29 11.39 2.40; C 5.15 8.50 4.55; C 4.22 7.43 3.90; C 2.83 7.78 4.45; C 4.62 6.12 4.65; N 4.26 7.30 2.40; C 2.74 2.41 2.30; C 1.58 3.37 2.39; C 1.89 4.52 3.35; C 0.40 2.58 2.93; N 1.30 3.84 1.01; C 3.28 10.58 2.30; C 2.12 11.54 2.39; C 2.44 12.69 3.35; C 0.95 10.75 2.94; N 1.85 12.01 1.01; C 9.83 6.49 2.30; C 8.66 7.45 2.39; C 8.98 8.60 3.35; C 7.49 6.67 2.93; N 8.39 7.93 1.01; C -1.16 8.26 2.58; C -0.48 7.31 1.61; C 1.01 7.44 1.86; C -0.93 5.89 1.91; N -0.79 7.67 0.22; C 5.38 4.18 2.58; C 6.07 3.23 1.61; C 7.56 3.36 1.86; C 5.61 1.81 1.91; N 5.75 3.59 0.22; C 5.93 12.34 2.58; C 6.61 11.39 1.61; C 8.10 11.51 1.86; C 6.16 9.97 1.91; N 6.30 11.75 0.22"}}], "denser_layers": "The search stopped once further copies bound over 3.5 eV more weakly than a lone one on PET-MAD. Beyond 7 in the cell further copies bind over 3.5 eV more weakly than a lone one in rev-vdW-DF2, so those rows are forced packings. A real layer may saturate well before that.", "whether_the_methods_agree_on_further_copies": {"margin_eV": 0.05, "on_each_member's_sign": {"agree": 9, "disagree": 0}, "on_each_pair's_order": {"agree": 30, "disagree": 0, "too_close_to_tell": 6}}, "run_times": ["a search for a fragment's layers with the learned potential PET-MAD (225 atoms): 6,111 s on 16 vCPUs (AMD EPYC).", "anneals by molecular dynamics, and relaxations with a learned potential, and not DFT, 9 runs (113 to 225 atoms): 75 to 165 s each on one shared H100.", "relaxations with a learned potential, and not DFT, 9 runs (113 to 225 atoms): 1 to 3 s each on one shared H100.", "rev-vdW-DF2 relaxation of a slab in our DFT code, 39 runs (99 to 225 atoms): 82 to 1,136 s each on 16 vCPUs (AMD EPYC, Intel Xeon).", "rev-vdW-DF2 single point on a slab in our DFT code, with a search for lower electronic states, 11 runs (99 to 225 atoms): 55 to 3,458 s each on 16 vCPUs (AMD EPYC, Intel Xeon).", "r²SCAN+rVV10 single point on a slab in our DFT code, with a search for lower electronic states, 10 runs (99 to 225 atoms): 239 to 1,011 s each on 16 vCPUs (AMD EPYC, Intel Xeon).", "optB88-vdW single point on a slab in our DFT code, with a search for lower electronic states, 10 runs (99 to 225 atoms): 66 to 440 s each on 16 vCPUs (AMD EPYC, Intel Xeon).", "RPBE single point on a slab in our DFT code, with a search for lower electronic states, 10 runs (99 to 225 atoms): 40 to 743 s each on 16 vCPUs (AMD EPYC, Intel Xeon)."]}